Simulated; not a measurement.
{"formula": "C13H9BrN2O2", "space_group": "P2_1", "property": "band gap", "method": {"name": "HSE06, without phonons or spin–orbit coupling, but for the values that name the coupling", "program": "dft", "known_error": ""}, "notes": ["Coordinates of k are in the reciprocal axes of the conventional cell."], "structure": {"cell": {"a": 3.747, "b": 5.714, "c": 25.452, "beta": 94.29}, "sites": [["C", "2a", 0.0379, 0, 0.1295], ["C", "2a", 0.0941, 0.9268, 0.1818], ["C", "2a", 0.1366, 0.8587, 0.0887], ["C", "2a", 0.0843, 0.6004, 0.6441], ["C", "2a", 0.0972, 0.6713, 0.6963], ["C", "2a", 0.2505, 0.7085, 0.1931], ["C", "2a", 0.2237, 0.6614, 0.5521], ["C", "2a", 0.2208, 0.7439, 0.6057], ["C", "2a", 0.2925, 0.6435, 0.101], ["C", "2a", 0.2377, 0.8937, 0.71], ["C", "2a", 0.3515, 0.5661, 0.1529], ["C", "2a", 0.3664, 0.9654, 0.6204], ["C", "2a", 0.3697, 0.0384, 0.673], ["H", "2a", -0.0279, 0.4309, 0.6327], ["H", "2a", 0.091, 0.9153, 0.0482], ["H", "2a", 0.0862, 0.6683, 0.8791], ["H", "2a", 0.1034, 0.4881, 0.5436], ["H", "2a", 0.2881, 0.6528, 0.2336], ["H", "2a", 0.2382, 0.9477, 0.7507], ["H", "2a", 0.4743, 0.3975, 0.1617], ["H", "2a", 0.4848, 0.0364, 0.5508], ["H", "2a", 0.5179, 0.7084, 0.3163], ["O", "2a", 0.3556, 0.7732, 0.5168], ["O", "2a", 0.4989, 0.6102, 0.4139], ["N", "2a", -0.0282, 0.5144, 0.7331], ["N", "2a", 0.0205, 0.5823, 0.7803], ["Br", "2a", 0.427, 0.4481, 0.0455]], "relaxed_in": "r²SCAN+rVV10", "starting_structure": "a measured one from the Crystallography Open Database"}, "values": {"band_gap_eV": 2.82, "gap_type": "indirect", "valence_top_at": "zone-boundary point k = (0.5, 0.5, −0.5)", "conduction_bottom_at": "zone-boundary point k = (0.5, 0, −0.5)", "least_direct_gap_eV": 2.89, "least_direct_gap_at": "zone-boundary point k = (0.5, 0, 0)", "band_gap_with_spin_orbit_eV": 2.82}, "ground_state": {"method": "r²SCAN+rVV10", "program": "dft", "energy_above_hull_meV_per_atom": 339, "band_gap_eV": 2.1, "magnetic_order": "none"}, "notes_on_the_results": {"notes": ["Spin–orbit coupling doesn't change the gap in r²SCAN on this structure, and so is taken not to change HSE06's.", "The remaining notes are on the crystal's structure and ground state.", "Its volume ends 6% smaller than in the measured structure from which it began. The calculation leaves out thermal and zero-point expansion."]}, "run_times": {"this_property": ["HSE06 single point with band energies (54 atoms, 24 k-points, bands at 5 k-points): 81 s on 32 vCPUs (Intel Xeon).", "r²SCAN single point, 2 runs (54 atoms): 7 s (24 k-points) and 16 s (80 k-points) on 16 vCPUs (AMD EPYC).", "r²SCAN single point with band energies, 2 runs (54 atoms, 24 k-points): 19 s (bands at 59 k-points) and 59 s (bands at 52 k-points) on 16 vCPUs.", "r²SCAN+SOC single point with band energies (54 atoms, 24 k-points, with a search for the band edges over many further k-points): 1.8 min on 16 vCPUs (AMD EPYC).", "Together these used 98 vCPU-minutes.", "Of these, the runs added for a study of the band edges with spin–orbit coupling (methods run: r²SCAN, r²SCAN+SOC) used 55 vCPU-minutes.", "A calculation may also rest on runs that weren't added for it."]}}